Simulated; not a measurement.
{"formula": "CdBeSe2", "space_group": "Pna2_1", "property": "self-trapping of a carrier as a small polaron", "of": {"carrier": "electron"}, "method": {"name": "r²SCAN supercell at one k-point, searched from several distortions in PBEsol, with the carrier's self-interaction avoided by taking its energy from an orbital of the distorted, neutral cell and its forces from a run with a twentieth of it, and corrected for the cell's size", "program": "VASP 6.6.1, with our DFT code for the permittivities, and pydefect 0.10.1 for the correction", "known_error": "In 34 cases in oxides and halides, of which only three were free holes, it agreed with measurement on whether a carrier traps itself."}, "notes": ["A starting distortion around a single atom was calculated for Cd and Be, and for no other element.", "The remaining notes are on the crystal's structure and ground state.", "The gap in r²SCAN is typically 20 to 30% too narrow, by our tests."], "values": {"trapping_energy_eV": 0.0}, "structure": {"cell": {"a": 6.785, "b": 8.032, "c": 6.525}, "sites": [["Cd", "4a", 0.0887, 0.1227, 0], ["Be", "4a", 0.0719, 0.6258, 0.0014], ["Se", "4a", 0.0534, 0.5982, 0.6575], ["Se", "4a", 0.109, 0.1518, 0.5961]], "relaxed_in": "r²SCAN", "starting_structure": "a calculated one from the Alexandria database"}, "ground_state": {"method": "r²SCAN", "program": "our DFT code", "energy_above_hull_meV_per_atom": 26, "magnetic_order": "none"}, "notes_on_the_results": {"notes": ["The supercell has 64 atoms, and its images lie 12.4 Å apart. In that cell, at one mean-value k-point, away from Γ, VASP relaxed three starting distortions with PBEsol, in which none bound the electron, and then the likeliest of them with r²SCAN. In r²SCAN, at that k-point, the undistorted cell's lowest empty orbital is 61% on Se, 31% on Cd and 8% on Be, counting only what lies within spheres about the atoms, which would miss much of it if it is s-like.", "No self-trapped electron was found. Held on a single Cd (one with 4 Se neighbours), it costs 0.78 eV more than a free electron at the conduction-band bottom, and is on the verge of spreading out. So the trapping energy is given as 0. A large polaron, wider than the cell, isn't ruled out."]}, "run_times": {"this_property": ["Our DFT code, r²SCAN single point (16 atoms, 36 k-points): 16 s on 4 vCPUs (AMD EPYC).", "Our DFT code, r²SCAN DFPT Γ-point phonons, permittivity and Born charges with their ground state (16 atoms, 48 k-points, further k-points of its own for the field's response): 2.9 min on 16 vCPUs (AMD EPYC).", "pydefect, finite-size charge corrections: 3 s on 4 vCPUs (AMD EPYC)."]}}